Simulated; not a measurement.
{"formula": "Yb2Be2NiSi2O10", "space_group": "P2_1/c", "property": "magnetic ground state among collinear orders", "method": {"name": "r²SCAN+U (U = 2.4 eV on Ni)", "program": "dft", "known_error": "On oxides and halides with a U in our tests, it told rightly whether a magnet has a net moment or is an antiferromagnet in 158 of 184, missed measured ordered moments by 0.3 μB on average, and gave an order to 10 of 11 that really have none."}, "notes": ["The moments are spins alone, and a site's is that within a sphere whose radius is about 0.4 of its atom's shortest bond.", "The values with spin–orbit coupling rest on a further run, with no atom moved and the spins started along c. All the others leave it out.", "r²SCAN binds trivalent Yb too weakly, by about 0.6 eV for each Yb atom beyond its usual error, and divalent YbCl₂ by 0.4, in our tests against measurement. It also puts Yb's filled 4f levels too high, which narrows the gap of a compound of divalent Yb or closes it.", "Beside the open 4f shell of trivalent Ce, Eu or Yb, the gap in r²SCAN+U usually opens at the 4f levels, and was 4 to 8 times too narrow in our tests on five oxides."], "caution": "Some of these results are doubtful; see the notes after them.", "values": {"magnetic_order": "ferrimagnetic", "kind_of_order_is_decided_in_this_method": true, "net_moment_μB_per_formula_unit": 0.0, "site_moments_μB": {"Yb": 0.93, "Ni": -1.69}, "with_spin_orbit": {"sizes_of_spin_moments_μB": {"Yb": 0.85, "Ni": 1.69}, "net_spin_moment_μB_per_formula_unit": 0.18}, "without_it_on_the_same_k_points": {"sizes_of_spin_moments_μB": {"Yb": 0.93, "Ni": 1.69}, "net_spin_moment_μB_per_formula_unit": 0.0}, "list_of_orders": [{"order": "spins opposed in all of the Ni–Ni pairs at 4.68 Å, all at 6.16 Å and all of the Ni–Yb pairs at 3.32 Å", "energy_meV_per_magnetic_atom": -4.9}, {"order": "spins opposed in none of the Ni–Ni pairs at 4.68 Å, all at 6.16 Å and all of the Ni–Yb pairs at 3.32 Å", "energy_meV_per_magnetic_atom": -4.0}, {"order": "the ground state's order (spins opposed in none of the Ni–Ni pairs at 4.68 Å, none at 6.16 Å and all of the Ni–Yb pairs at 3.32 Å)", "energy_meV_per_magnetic_atom": -4.0}, {"order": "parallel spins", "energy_meV_per_magnetic_atom": 0}]}, "structure": {"cell": {"a": 4.677, "b": 7.387, "c": 9.866, "beta": 89.9}, "sites": [["Yb", "4e", -0.0005, 0.1062, 0.3271], ["Be", "4e", 0.4589, 0.0863, 0.8363], ["Ni", "2a", 0, 0, 0], ["Si", "4e", 0.5159, 0.2185, 0.577], ["O", "4e", 0.2055, 0.5895, 0.669], ["O", "4e", 0.2424, 0.5796, 0.9741], ["O", "4e", 0.3096, 0.2095, 0.9545], ["O", "4e", 0.3016, 0.6096, 0.3616], ["O", "4e", 0.3023, 0.1542, 0.698]], "relaxed_in": "r²SCAN+U (U = 2.4 eV on Ni)", "starting_structure": "a calculated one from the Materials Project"}, "ground_state": {"method": "r²SCAN+U", "program": "dft", "energy_above_hull_meV_per_atom": 0}, "notes_on_the_results": {"notes": ["By their coarse meshes of k-points, the list's energies can be several meV off.", "Spins are opposed in all of the Ni–Yb pairs at 3.32 Å and in all at 3.37 Å.", "No state is clearly lower than this one, of those found from 21 collinear starts. The list's distances and energies, per Yb or Ni atom, are from rougher runs with fewer k-points, on the structure relaxed from parallel spins. With the full k-points, and relaxed only where that promised a gain, this state lies 4.4 meV per Yb or Ni atom below parallel spins. Relaxing this order promised next to no gain, so its structure is the one to which the parallel start relaxed. The list leaves out further states, from −3.7 up.", "The electrons with a U may settle in several states, and this is the lowest that a search found in this cell.", "The ground state's band edges weren't searched for again with spin–orbit coupling, so its gap with that may be too wide."]}}